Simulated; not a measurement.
{"formula": "Zn2GaPN4", "space_group": "I-4", "property": "point defect", "of": {"defect": "Mn on Zn's site", "site": ["Zn", "2a", 0, 0, 0]}, "method": {"name": "HSE06 supercell at one k-point, with the atoms held where r²SCAN left them after a search in PBEsol, and corrected for its size", "program": "VASP 6.6.1, with our DFT code for the band gap and the permittivities, and pydefect 0.10.1 for the correction", "known_error": "Twelve levels of V to Ni in five semiconductors, none an oxide or halide, lay 0.2 eV too near the valence band on average and up to 0.75."}, "notes": ["Where Mn has a partly filled d or f shell, its levels are less sure, since its structures and spins are r²SCAN's, and a hybrid too can misplace such a shell.", "Only the nearest neighbours are listed, so longer bonds may be left out.", "The remaining notes are on the crystal's structure and ground state.", "The gap in r²SCAN is typically 20 to 30% too narrow, by our tests."], "caution": "Some of these results are doubtful; see the notes after them.", "structure": {"cell": {"a": 4.471, "c": 8.479}, "sites": [["Zn", "2a", 0, 0, 0], ["Zn", "2c", 0, 0.5, 0.25], ["Ga", "2b", 0, 0, 0.5], ["P", "2d", 0, 0.5, 0.75], ["N", "8g", 0.2047, 0.7216, 0.6363]], "relaxed_in": "r²SCAN", "starting_structure": "a calculated one from the Alexandria database"}, "values": {"host_band_gap_eV": 3.88, "stable_charges": [1, 0], "transition_levels": [{"charges": "+1/0", "above_valence_band_eV": 0.51, "below_conduction_band_eV": 3.37}]}, "ground_state": {"method": "r²SCAN", "program": "our DFT code", "energy_above_hull_meV_per_atom": 12, "magnetic_order": "none"}, "notes_on_the_results": {"notes": ["Charges from +3 to −1 were calculated, in a supercell of 80 atoms whose images lie 9.6 Å apart. There, at one mean-value k-point, away from Γ, VASP relaxed 24 defect structures with PBEsol, and then, with r²SCAN, the best at each charge that the defect held. A relaxation stops, often at its first step in the second functional, once it is predicted to gain under 4 meV more in the first or 8 meV in the second, and that gain is counted. One that runs out of steps may have up to 50 meV left. The size correction (after Kumagai and Oba) uses a static permittivity of 9.9 to 10.0 by axis. Of two sites it is on the one that is lowest at a charge of +3, by 0.40 eV in PBEsol. Its other charges were started only there, and on another site its levels may differ.", "VASP then ran HSE06 on four of the defect's structures and on the perfect cell, with the atoms held. Those are the states that were stable in r²SCAN or might become so, and the hybrid hasn't tested any other charge. The valence-band top is the perfect cell's highest level, moved by r²SCAN's step from its k-point to the true top, and the gap of 3.9 eV is HSE06's by our DFT code.", "As the Fermi level rises through the gap, the defect's charge goes from +1 to 0. (+1/0) lies 0.51 eV above the valence-band top and 3.37 eV below the conduction-band bottom. No negative state was found to be stable in the gap.", "Counting from the valence-band top, the study from r²SCAN's energies, in the same gap, has (+3/+2) at 0.02 eV; (+2/+1) at 0.41 eV; (+1/0) at 0.99 eV.", "At a charge of +1, with four unpaired electrons and 96% of the atoms' spin on one Mn, it has 4 N at 1.99 Å, where Zn had 4 N at 2.02 Å. At a charge of 0, with five unpaired electrons and 96% of the atoms' spin on one Mn, it has 4 N at 2.06 Å, where Zn had 4 N at 2.02 Å.", "HSE06 often makes so wide a gap too narrow, by a few tenths of an eV or, in the widest, by over 2 eV, so levels may lie further from one edge or both than is given, and one just inside the true gap may be missed.", "The remaining notes are on the crystal's structure and ground state.", "The crystal lies 12 meV per atom above another structure of this formula, one from our own calculations in space group Pc."]}, "run_times": {"this_property": ["Our DFT code, r²SCAN single point (8 atoms, 5×5×5 k-mesh): 6 s on 4 vCPUs (AMD EPYC).", "Our DFT code, HSE06 single point with band energies (8 atoms, 5×5×5 k-mesh, bands at 3 k-points): 32 s on 16 vCPUs (AMD EPYC).", "Our DFT code, r²SCAN single point with band energies (8 atoms, 245 k-points, bands at 4 k-points): 9 s on 4 vCPUs (AMD EPYC).", "Our DFT code, r²SCAN DFPT Γ-point phonons, permittivity and Born charges with their ground state (8 atoms, 5×5×5 k-mesh, further k-points of its own for the field's response): 9 s on 16 vCPUs (AMD EPYC).", "pydefect, finite-size charge corrections, 27 runs: 2 to 3 s each on 4 vCPUs, summing to 63 s.", "Its runs, timed or not, include those on the perfect crystal, and the semilocal search for the defect's structures."]}}